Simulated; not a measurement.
{"formula": "Cs2TeO4", "space_group": "Pnma", "property": "relaxed structure and formation energy", "method": {"name": "r²SCAN", "program": "dft", "known_error": "On oxides and halides in our tests, it missed measured formation enthalpies by 0.07 eV per atom and volumes by 1% on average. Its competing phases and elements may have used one too. Put on one zero, their energies agreed within 0.13 meV per atom in nine of ten, but about one magnetic run in fifty ended in another state."}, "notes": ["A learned potential took the relaxation's first steps, and DFT finished it. No distortion of lower symmetry was looked for, except any that an order of spins or orbitals brings, so the crystal may be unstable against one.", "The values with spin–orbit coupling rest on a further run, with no atom moved. All the others leave it out.", "The hull is built from a list of measured and predicted phases of these elements, in the same method. Most of those were relaxed by a learned potential and then loosely by DFT, which in a few left the potential's cell as it was.", "A label such as Cs1 counts that element's sites, in the structure's order.", "The formation energy is relative to bcc Cs, trigonal Te and O₂ molecules.", "The gap in r²SCAN is typically 20 to 30% too narrow, by our tests."], "values": {"formation_energy_eV_per_atom": -1.53, "energy_above_hull_meV_per_atom": 0, "cohesive_energy_eV_per_atom": 3.67, "band_gap_eV": 3.75, "gap_is_direct": true, "least_direct_gap_eV": 3.75, "density_g_per_cm3": 4.54, "volume_Å3_per_atom": 23.89, "magnetic_order": "none", "formation_energy_with_spin_orbit_eV_per_atom": -1.522, "band_gap_with_spin_orbit_eV": 3.75, "least_direct_gap_with_spin_orbit_eV": 3.75, "dimensions_of_bonding": 3, "is_polar": false, "nearest_neighbours_Å": {"Te–O": 1.82, "Cs–O": 2.9}, "neighbours": {"Cs1": "9 O at 3.04 to 3.71 Å", "Cs2": "10 O (1 at 2.90 and 9 at 3.35 to 3.65 Å) [1 more O at 4.25 Å]", "Te": "4 O (3 at 1.82 and 1 at 1.83 Å) [TeO₄ tetrahedron]", "O1": "1 Te at 1.83 Å and 5 Cs at 3.10 to 3.55 Å", "O2": "1 Te at 1.82 Å and 4 Cs (1 at 2.90, 1 at 3.35 and 2 at 3.71 Å)", "O3": "1 Te at 1.82 Å and 5 Cs at 3.04 to 3.65 Å"}, "shortest_distances_of_other_pairs_Å": {"Cs–Te": 3.83}, "lowest_mixture_of_other_formulas": [{"formula": "Cs4TeO5", "space_group": "I4", "share_of_atoms": 0.571, "formation_energy_eV_per_atom": -1.535, "structure_is_from": "OQMD"}, {"formula": "CsTe2O6", "space_group": "R-3m", "share_of_atoms": 0.386, "formation_energy_eV_per_atom": -1.29, "structure_is_from": "the Materials Project"}, {"formula": "CsO2", "space_group": "C2/c", "share_of_atoms": 0.043, "formation_energy_eV_per_atom": -0.957, "structure_is_from": "our own calculations"}], "energy_above_that_mixture_meV_per_atom": -114}, "structure": {"cell": {"a": 8.554, "b": 6.673, "c": 11.719}, "sites": [["Cs", "4c", 0.0028, 0.25, 0.2121], ["Cs", "4c", 0.3317, 0.25, 0.9169], ["Te", "4c", 0.2799, 0.25, 0.5791], ["O", "4c", 0.1946, 0.25, 0.4361], ["O", "4c", 0.4924, 0.25, 0.5733], ["O", "8d", 0.2099, 0.0271, 0.6534]], "relaxed_in": "r²SCAN", "before_relaxation": {"source": "a calculated one from the Materials Project", "space_group": "Pnma", "cell": {"a": 8.538, "b": 6.681, "c": 11.7}, "sites": [["Cs", "4c", 0.0015, 0.25, 0.2123], ["Cs", "4c", 0.3326, 0.25, 0.9169], ["Te", "4c", 0.2806, 0.25, 0.579], ["O", "4c", 0.1929, 0.25, 0.4363], ["O", "4c", 0.4936, 0.25, 0.5711], ["O", "8d", 0.2115, 0.0272, 0.6541]]}}, "notes_on_the_results": {"notes": ["Only estimates put some other structures of this formula higher, so one may still be lower. They rest partly on a stored DFT result in the DFT code's r²SCAN+rVV10, shifted by a fit to the scale of the DFT code's r²SCAN, and partly on a structure that a learned potential relaxed, and DFT didn't. The nearest are in space groups Pbcn and P4_122, and are estimated to lie about 25 and 30 meV per atom higher.", "The relaxed crystal is itself among the listed phases, one from the Materials Project, and the Materials Project or the COD lists a sample in its space group.", "No moments survive from a start with parallel spins.", "The band gap is direct, at Γ."]}, "run_times": {"relaxation_and_ground_state": ["r²SCAN single point, 2 runs (28 atoms): 42 s (18 k-points, spin-polarised) and 54 s (12 k-points) on 4 vCPUs (AMD EPYC).", "r²SCAN single point (28 atoms, 72 k-points): 14 s on 16 vCPUs (AMD EPYC).", "r²SCAN relaxation (28 atoms, 18 k-points, 6 steps): 20 s on 16 vCPUs (AMD EPYC).", "r²SCAN single point with band energies (28 atoms, 18 k-points, bands at 60 k-points): 19 s on 16 vCPUs (AMD EPYC).", "r²SCAN single point with band energies (28 atoms, 18 k-points, bands at 5 k-points): 60 s on 4 vCPUs (AMD EPYC).", "r²SCAN+SOC single point with band energies (28 atoms, 12 k-points, bands at 12 k-points): 28 s on 16 vCPUs (AMD EPYC).", "Together these used 32 vCPU-minutes."]}}